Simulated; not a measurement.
{"formula": "Sr4MgFe3O12", "space_group": "Im-3m", "property": "magnetic moments under pressure", "method": {"name": "r²SCAN+U (U = 2.5 eV on Fe), from cells of slightly less and more volume with the shape and atoms relaxed, at 0 K", "program": "dft", "known_error": "In our tests of r²SCAN on three strongly magnetic metals, the net moment's fall with pressure was within 12% of the measured one in two of them, but three times too small in YFe₂, and in 29 crystals whose d ln m/d ln V was 1 or more, another meta-GGA found no magnetic order in half, and typically differed by a factor of two in the rest."}, "notes": ["The remaining notes are on the crystal's structure and ground state.", "r²SCAN+U can choose the wrong magnetic order, or give one to a crystal that really has none."], "caution": "The crystal's structure or ground state is in some doubt; see the notes after the results.", "structure": {"cell": {"a": 7.712}, "sites": [["Sr", "8c", 0.25, 0.25, 0.25], ["Mg", "2a", 0, 0, 0], ["Fe", "6b", 0, 0.5, 0.5], ["O", "12d", 0.25, 0, 0.5], ["O", "12e", 0.2645, 0, 0]], "relaxed_in": "r²SCAN+U (U = 2.5 eV on Fe)", "starting_structure": "a calculated one from the Alexandria database"}, "values": {"log_moment_slope_with_log_volume": 0.69, "hydrostatic_bulk_modulus_GPa": 140}, "ground_state": {"method": "r²SCAN+U", "program": "dft", "energy_above_hull_meV_per_atom": 25, "magnetic_order": "ferromagnetic"}, "notes_on_the_results": {"notes": ["With 2% less and more volume (steps of 0.02 in ln V), and the shape and atoms relaxed, in the same magnetic order, the pressure changes by +2.93 and −2.65 GPa, which is a bulk modulus of 140 GPa.", "The integral of the spin density's size, which is 0.63 μB per atom, changes by −1.34% when squeezed and by +1.44% when stretched, so d ln m/d ln V is 0.69. The net moment changes by −0.144 and +0.170 μB per formula unit.", "The remaining notes are on the crystal's structure and ground state.", "The crystal comes out as a metal with its U, which suits insulators: a U favours moments, and an order of charges or orbitals that would open a gap can be missed."]}, "run_times": {"this_property": ["r²SCAN+U relaxation in a fixed cell, 3 runs (20 atoms, 8×8×8 k-mesh, spin-polarised, 3 steps): 17 to 29 s each on 16 vCPUs (AMD EPYC), summing to 71 s."]}}